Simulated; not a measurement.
{"formula": "TiO2", "space_group": "P4_2/mnm", "property": "point defect", "of": {"defect": "Si on O's site"}, "method": {"name": "r²SCAN supercell at one k-point, searched from several starting structures in PBEsol, relaxed in VASP, given its energies by single points in our DFT code, corrected for its size, and set against HSE06's band edges, with VASP's changes of energy in a larger supercell of 192 atoms", "program": "VASP 6.6.1 for the supercells' structures, with our DFT code for their energies, our DFT code for the band edges and the permittivity, and pydefect 0.10.1 for the correction", "known_error": "This sort of defect wasn't checked systematically, but donors' levels deeper than 0.1 eV were 0.4 eV from measured ones on average, and anion vacancies' 0.6 eV; formation energies were 0.5 eV off for Schottky and Frenkel pairs, nearly all in halides, and a like calculation of neutral oxygen vacancies was 0.8 eV off; those tests had no larger supercell. All those tests but the oxygen vacancies' had VASP's energies for the supercells, and not our DFT code's. The cells weren't relaxed again in our DFT code, which would usually change the energies only slightly. A capture's relaxation and emission peak are more sensitive to that."}, "notes": ["Charges from +4 to −2 were calculated, in a supercell of 78 atoms whose images lie 9.7 Å apart. There, at one mean-value k-point, away from Γ, VASP relaxed 24 defect structures with PBEsol, and then, with r²SCAN, the best at each charge that the defect held. A relaxation stops, often at its first step in the second functional, once it is predicted to gain under 4 meV more in the first or 8 meV in the second, and that gain is counted. One that runs out of steps may have up to 50 meV left. The size correction (after Kumagai and Oba) uses a static permittivity of over 200.", "No charge more positive than +4 was calculated, though it may reach one, so a level may be missing, and the formation energy too high. Only the nearest neighbours are listed, so longer bonds may be left out. In such a compound of Ti, HSE06's gap may be too wide as well as too narrow, and the levels' depths err with it. The edges' error also passes into the formation energies of charged states, and of those with a shallow or localised carrier.", "The remaining notes are on the crystal's structure and ground state.", "A real form can lie above another if it is made at high pressure or temperature. DFT can also misrank two forms, as r²SCAN puts rutile above anatase, and hcp Co above bcc.", "The gap in r²SCAN is typically 20 to 30% too narrow, by our tests."], "caution": "Some of these results are doubtful; see the notes after them.", "values": {"host_band_gap_eV": 3.38, "stable_charges": [4, 3, 2], "further_charges_may_be_stable": true, "transition_levels": [{"charges": "+4/+3", "above_valence_band_eV": 3.22, "below_conduction_band_eV": 0.16, "kind": "electron localised at the defect"}, {"charges": "+3/+2", "above_valence_band_eV": null, "below_conduction_band_eV": null}], "formation_energy_with_fermi_level_at_valence_band_top_eV": {"+4": -8.96, "+3": -5.74, "+2": null}, "formation_energy_with_fermi_level_in_mid_gap_eV": null, "growth_for_these_energies": {"favours_the_defect": "most", "chemical_potentials_from_elements_at_0_K_eV": {"Si": -1.62, "O": -3.72}, "in_equilibrium_with": ["solid SiO₂ from the Materials Project", "solid Ti₈O₁₅ from the Materials Project"]}, "unpaired_electrons": {"+4": 0, "+3": 1}, "capture_of_a_carrier": {"charge_before": 3, "captures": "hole", "zero_phonon_line_eV": 3.22, "relaxation_energy_eV": 0.61, "mean_phonon_energy_meV": 85, "huang_rhys_factor": 7.1, "classical_barrier_to_nonradiative_capture_eV": 2.81, "emission_peak_if_radiative_eV": 2.62, "emission_width_at_300_K_eV": 0.56}}, "structure": {"cell": {"a": 4.597, "c": 2.954}, "sites": [["Ti", "2a", 0, 0, 0], ["O", "4f", 0.3046, 0.3046, 0]], "relaxed_in": "r²SCAN", "starting_structure": "a measured one from the Crystallography Open Database"}, "ground_state": {"method": "r²SCAN", "program": "our DFT code", "energy_above_hull_meV_per_atom": 14, "magnetic_order": "none"}, "notes_on_the_results": {"notes": ["Aligned by the mean electrostatic potential, HSE06's valence-band top lies 0.62 eV below r²SCAN's, and its conduction-band bottom 0.57 eV above r²SCAN's, whose gap is 2.19 eV with the supercell's settings. Unless it is said below, a deep level stays put while those edges move, so its depth changes by that edge's shift.", "The formation energies and levels are from single points in our DFT code with r²SCAN, at the same k-point, on the structures that VASP relaxed: the perfect cell's and the defect's at a charge of +4, and also as the trapped electron distorts it. The elements' energies are our DFT code's too, as the chemical potentials are. The structures, the spins, the orbitals that decide which states count, the band masses, the changes in the larger supercell and the relaxation that follows a capture are VASP's. So are r²SCAN's own gap and band edges above.", "With r²SCAN, VASP also relaxed the states that are stable or nearly so in a larger supercell, of 192 atoms whose images lie 13.0 Å apart, and corrected them likewise. That changed their energies by +0.19 eV at +4 and +0.14 eV at +3 with the electron trapped. The results include those changes, while the structures, the relaxation that follows a capture and any other state's energy are the first cell's. Counting from the valence-band top, the first cell alone gave (+4/+3) at 3.27 eV; (+3/+2) not settled; (+2/+1) not settled; (+1/0) not settled. A still larger cell might move the formation energy by up to as much again, either way.", "At the level (+4/+3) the electron is localised on a single Ti (one with 6 O neighbours). Its energy is taken from the orbital that it fills, in the distorted cell with that orbital empty, since r²SCAN would spread it out, and moves with the conduction-band bottom from r²SCAN to HSE06. The level (+3/+2) isn't given: a further electron may well be held like the one before it, but this method can't show how deeply. It isn't known whether the defect can turn negative.", "At a charge of +4, it has 3 O at 1.69 to 1.72 Å, where O had 3 Ti at 1.95 to 1.98 Å (of which 3 Ti are now 2.61 to 3.03 Å away), and lies 1.6 Å off the site. At a charge of +3 the defect has the localised electron. 51% of its orbital is on one Ti, with 25% in all on two more Ti nearby. The first Ti's 6 bonds to O, of 1.91 to 2.03 Å, change by between −0.01 and +0.09 Å.", "At a charge of +3 the defect can capture a hole from the valence-band top, which frees 3.22 eV. The atoms then move, by 1.2 amu^½ Å in mass-weighted distance, and give 0.61 eV to phonons, so the emission peaks at 2.62 eV. Of that relaxation, 0.32 eV is the correction for the cell's size, mostly for the ions' polarisation beyond it. The motion and its forces are only those within the cell. By the forces that set off that motion, the phonons' mean energy is 85 meV, and so the Huang–Rhys factor is 7.1. That makes the band 0.54 eV wide at half its height in the cold, and 0.56 eV at 300 K. The two states' parabolas cross 2.8 eV up, which is the classical barrier to capture without light. Any error in HSE06's gap passes into these energies. Stiff modes rule the phonons' mean energy, so the Huang–Rhys factor is a lower bound. In our tests in GaN, this method's emission peaks were 0.15 to 0.9 eV too low.", "Whether a charge more negative than +2 is stable isn't known, since that turns on an energy that this method can't give.", "These numbers aren't settled, and are only for information. With the Fermi level at the valence-band top, the formation energy came out at −2.37 eV or less at a charge of +2, 1.01 eV or less at +1 and 4.39 eV or less at 0. A bound isn't a run's energy, but that of the next charge with a weakly bound carrier added. In mid-gap the formation energy came out at −2.20 eV.", "O₂ is taken as no richer than at 1000 K and 1 bar, and all else is at 0 K. With the Fermi level less than 2.24 eV above the valence-band top its energy is below zero, so it would form until it had pushed the Fermi level back.", "The remaining notes are on the crystal's structure and ground state.", "The crystal lies 14 meV per atom above another structure of this formula, a measured one (COD 7206075) in space group I4_1/amd."]}, "run_times": {"this_property": ["Our DFT code, r²SCAN single point, 4 runs: from 5 s (6 atoms, 144 k-points) to 21 s (78 atoms, 1 k-point, charged cell) on 4 vCPUs, summing to 64 s.", "Our DFT code, HSE06 single point with band energies (6 atoms, 200 k-points, bands at 3 k-points): 17 s on 16 vCPUs (AMD EPYC).", "Our DFT code, r²SCAN single point with band energies, 2 runs (6 atoms, 490 k-points): 5 s (bands at 23 k-points) and 9 s (bands at 4 k-points) on 4 vCPUs (Intel Xeon).", "Our DFT code, r²SCAN DFPT Γ-point phonons, permittivity and Born charges with their ground state (6 atoms, 216 k-points, further k-points of its own for the field's response): 23 s on 4 vCPUs (AMD EPYC).", "Our DFT code, r²SCAN DFPT Γ-point phonons with their ground state (6 atoms, 882 k-points): 14 s on 16 vCPUs (AMD EPYC).", "pydefect, finite-size charge corrections, 30 runs: 2 to 6 s each on 4 vCPUs (AMD EPYC), summing to 83 s.", "Its runs, timed or not, include those on the perfect crystal, and any on an element, but not those behind its hull of competing phases."]}}